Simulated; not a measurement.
{"formula": "Ni2RhZn", "space_group": "Cmmm", "property": "magnetic ground state among collinear orders", "method": {"name": "r²SCAN", "program": "dft", "known_error": "On metals of V to Ni other than oxides and halides in our tests, it told rightly whether a magnet has a net moment or is an antiferromagnet in 82 of 96, made strong magnets' net moments 14% too large on average, and gave moments to 13 of 22 that have no magnetic order. Its competing phases and elements may have used any of our builds. Put on one zero, their energies agreed within 0.13 meV per atom in nine of ten, but about one magnetic run in fifty ended in another state."}, "notes": ["The moments are spins alone, and a site's is that within a sphere whose radius is about 0.4 of its atom's shortest bond.", "Moments that are too large can reverse the polarisation's sign, as they do in iron.", "In our tests r²SCAN made most magnetic metals' net moments too large, a few by over half. A weak moment can be several times too large, and even a large one may not be real."], "caution": "Some of these results are doubtful; see the notes after them.", "values": {"magnetic_order": "ferromagnetic", "kind_of_order_is_decided_in_this_method": false, "net_moment_μB_per_formula_unit": 0.94, "magnetisation_T": 0.23, "site_moments_μB": {"Ni": 0.39, "Rh": 0.27}, "spin_polarisation_at_fermi_level_percent": -27, "list_of_orders": [{"order": "parallel spins", "energy_meV_per_magnetic_atom": 0}, {"order": "spins opposed in all of the Ni–Ni pairs at 2.60 Å, none at 3.59 Å and all at 3.65 Å (no moment on Rh)", "energy_meV_per_magnetic_atom": 3.5}, {"order": "spins opposed in none of the Ni–Ni pairs at 2.60 Å, all at 3.59 Å and none at 3.65 Å (no moment on Rh)", "energy_meV_per_magnetic_atom": 6.2}, {"order": "spins opposed in all of the Ni–Ni pairs at 2.60 Å (0.2 μB on only half of the Ni and no moment on Rh)", "energy_meV_per_magnetic_atom": 8.1}]}, "structure": {"cell": {"a": 5.118, "b": 7.182, "c": 2.599}, "sites": [["Ni", "4e", 0.25, 0.25, 0], ["Rh", "2c", 0.5, 0, 0.5], ["Zn", "2d", 0, 0, 0.5]], "relaxed_in": "r²SCAN", "starting_structure": "a calculated one from the Alexandria database"}, "ground_state": {"method": "r²SCAN", "program": "dft", "energy_above_hull_meV_per_atom": 98}, "notes_on_the_results": {"notes": ["By their coarse meshes of k-points, the list's energies can be several meV off.", "The polarisation is averaged over about 0.1 eV, and is negative since it favours the minority spin.", "The magnetic order is undecided, since the lowest states are too close to rank with confidence. One of them has opposed spins and no net moment, and the values are for another. DFT often gives a metal weak moments that the real one lacks, so this one's may not be real.", "This is the lowest state found from 11 collinear starts. The list's distances and energies, per Ni or Rh atom, are from rougher runs with fewer k-points, on the structure relaxed from parallel spins. With the two compared states relaxed and with the full k-points, the best other state lies 2.2 meV per Ni or Rh atom higher. The list leaves out further states, from +8.3 up."]}}